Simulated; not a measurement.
{"formula": "Zr3VFe4", "space_group": "P4/mmm", "property": "electric field gradients and quadrupole couplings", "method": {"name": "r²SCAN", "program": "dft", "known_error": "In our tests on 74 crystals, none a known magnet or with a U, 83 quadrupole couplings lay typically 10% from the measured ones, but small ones can be far off, and in four salts with nearly degenerate d orbitals Fe's Mössbauer splittings were mostly 1.6 to 3 times too large."}, "notes": ["The gradients are for atoms at rest. Vzz is the tensor's principal value of largest size. A coupling is the size of eQVzz/h, for the isotope's tabulated quadrupole moment Q (Stone, IAEA, INDC(NDS)-0833, 2021). A site's number counts its element's sites in the structure's order.", "The gradients are those of the magnetic state, whose order, uneven filling of the orbitals or slight distortion can give a site a gradient or an asymmetry that the structure's symmetry forbids. Where it makes a site's atoms differ, the largest is given. An NQR line leaves out the hyperfine field of that order, which would split it.", "The remaining notes are on the crystal's structure and ground state.", "r²SCAN puts the magnetic metals Cr, Fe and Co too low in energy beside many of their compounds, so one that has been made can seem unstable, most of all where that element is among its competing phases.", "r²SCAN can give a metal moments that are too large, or that the real one lacks, and can choose the wrong order."], "caution": "Some of these results are doubtful; see the notes after them.", "values": {"sites": {"Zr1": {"Vzz_1e21_V_per_m2": -2.24, "asymmetry": 0.0, "isotope": "91Zr", "quadrupole_coupling_size_MHz": 9.54, "highest_NQR_line_MHz": 2.86}, "Zr2": {"Vzz_1e21_V_per_m2": -1.2, "asymmetry": 0.0, "isotope": "91Zr", "quadrupole_coupling_size_MHz": 5.11, "highest_NQR_line_MHz": 1.53}, "V": {"Vzz_1e21_V_per_m2": -0.59, "asymmetry": 0.0, "Vzz_axis": "along c", "isotope": "51V", "quadrupole_coupling_size_MHz": 0.743, "highest_NQR_line_MHz": 0.159}, "Fe1": {"Vzz_1e21_V_per_m2": 0.84, "asymmetry": 0.0}, "Fe2": {"Vzz_1e21_V_per_m2": -0.9, "asymmetry": 0.0}}}, "structure": {"cell": {"a": 3.151, "c": 12.71}, "sites": [["Zr", "1a", 0, 0, 0], ["Zr", "2g", 0, 0, 0.2542], ["V", "1b", 0, 0, 0.5], ["Fe", "2h", 0.5, 0.5, 0.1293], ["Fe", "2h", 0.5, 0.5, 0.3923]], "relaxed_in": "r²SCAN", "starting_structure": "a guess, made by putting other elements into a known structure and scaling its cell"}, "ground_state": {"method": "r²SCAN", "program": "dft", "energy_above_hull_meV_per_atom": 142, "magnetic_order": "ferrimagnetic", "kind_of_order_is_decided_in_this_method": false}, "notes_on_the_results": {"notes": ["At V, a coarser mesh of k-points changes the gradient by 6%.", "By Löwdin's projections, V's d orbitals hold 3.88 electrons, and dxy + dx²−y² − (dxz + dyz)/2 − dz² is −0.05, with z along the axis of Vzz. These counts move charge from anions to cations, so they compare only between sites with like neighbours, and to about 0.03 electron. A positive imbalance makes Vzz more positive, but uneven p orbitals, which aren't counted, often outweigh it.", "At Zr1, Zr2, Fe1 and Fe2, a coarser mesh of k-points may change the gradient by up to a quarter, or by 0.04 × 10²¹ V/m² where it is small.", "The remaining notes are on the crystal's structure and ground state.", "The magnetic order is undecided, since the lowest states are too close to rank with confidence."]}, "run_times": {"this_property": ["r²SCAN single point with electric field gradients, 2 runs (8 atoms, spin-polarised): 48 s (1,452 k-points) and 70 s (3,240 k-points) on 16 vCPUs (AMD EPYC).", "r²SCAN single point (8 atoms, 676 k-points, spin-polarised): 86 s on 4 vCPUs (AMD EPYC).", "Together these used 37 vCPU-minutes."]}}